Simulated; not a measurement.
{"material": "amorphous SiO₂/largely crystalline HfO₂ with an oxide layer of 75% Al and 25% Ac", "family": "dipole layers between amorphous silica and largely crystalline hafnia", "design": {"dopant": "Ac", "codopant": "Al", "share": 75}, "added_cations_1e14_per_cm2": {"Ac": 1.81, "Al": 5.44}, "method": "Learned potentials made this structure. NEP89 quenched the two films, and PET-MAD relaxed them, and then, with every mass set to 25 u, melted the middle of the stack at 5000 K, held it at 3200 K for 4.5 ps, cooled it to 1400 K in 9 ps and then to 100 K, and relaxed it. r²SCAN at 500 eV (PAW, Γ point, dipole correction) then relaxed it for up to 12 steps, towards 0.12 eV/Å. Atoms tagged 0 stayed where the potentials put them, and those tagged 2 moved as one body. The undoped stacks' and crystalline oxides' values were calculated beforehand in the DFT code, with the same PAW files. A threshold shift is the vacuum step of a blank, which is the same stack with a layer of HfO₂, less this stack's.", "check_against_measurements": "This method missed its check: for six elements, differences between mean shifts were 0.32 V off, where 0.25 was allowed and predicting no change gives 0.44. That supports a large change's direction, and not its size. The other quantities are unchecked. No measured shift was compared for Ac. Measured with Al alone, in other stacks: +40 mV for each 10¹⁴/cm² (Suarez-Segovia et al., IEEE Electron Device Letters), and +0.12 V for 0.56 nm of its oxide (Zheng et al., IEEE Transactions on Electron Devices, 2022).", "limits": "There is no silicon channel, gate metal or fixed charge, and the layer was put at the interface by hand. The potentials have no explicit long-range electrostatics. PET-MAD's energies favour large dipoles more than r²SCAN's do, so it probably exaggerates differences between layers. The slab's free faces can set its gap. The melt's height is fixed by an assumed volume for each oxide, which the added thickness mostly repeats.", "note": "This is one small glass. Its step scatters from glass to glass by 0.6 to 1.2 V, depending on the layer, so only the mean of many is a prediction. A state's shares are as the DFT code divides it among the atoms, and another division would give other shares.", "zero_of_the_shifts": "The blank only adds HfO₂ to HfO₂, which should shift nothing, yet its vacuum step lies 0.26 ± 0.05 V from that of the stack with no layer, for an unknown cause. So the zero of these shifts is unsure by about that much, and those from the blank were mostly more negative than the measured ones. This layer's mean shift is negative from the blank and positive from the stack with no layer, so the calculation doesn't show which way it moves a threshold.", "threshold_shift_of_all_cells_V": {"mean": -0.082, "standard_error": 0.082, "cells": 128, "mean_from_the_stack_with_no_layer": 0.183}, "r2SCAN": {"vacuum_step_hafnia_less_silica_eV": -0.73, "slab_gap_eV": 4.416, "highest_filled_state_shares": {"Si": 0.0, "O": 0.94, "Hf": 0.04, "Al": 0.02, "Ac": 0.0}, "lowest_empty_state_shares": {"Si": 0.0, "O": 0.43, "Hf": 0.56, "Al": 0.0, "Ac": 0.01}, "threshold_shift_V": -0.537, "largest_force_left_eV_per_angstrom": 0.045, "dopants": {"Ac": {"effective_coordination_number": 5.81, "oxygen_bond_angstrom": 2.612, "share_of_its_oxygens_on_Si": 0.18, "share_of_its_oxygens_on_Hf": 0.45}, "Al": {"effective_coordination_number": 4.0, "oxygen_bond_angstrom": 1.803, "share_of_its_oxygens_on_Si": 0.44, "share_of_its_oxygens_on_Hf": 0.33}}, "Si_O_Si_bridges": 44, "oxygens_on_one_Si": 8, "O_O_bonds": 0}, "structure_from_the_learned_potentials": {"cell_angstrom": [10.5, 10.5, 29.0], "elements": "Si O Si O O O O O O Si O O Si O O O Si O O O Si O O O Si O O O O O Si O Si Si Si Si Si Si O O O O O Si Si O O O Si O O Si O Si Si O O Si O Si O O O O Si O O O O O Si O O O O Hf O O O O Hf O O Hf O Hf Hf O O O O O Hf O Hf O Hf O Hf Hf Hf O Hf O Hf O Hf O Hf O O Hf O O Hf O Hf O O O O O O Hf Hf Hf Hf O O O O Hf O O O O O O O O O Hf O O O Al O O O Ac Al Al O O Al O Al O O O O Al O Ac", "tags": "11010110011110111000000011111010111100011100100100101001100110111001000112222112122212121111211211121212221122211211221112111221122222221111221211111111111111111111", "positions_angstrom": [[0.44, 7.967, 13.589], [5.476, 7.792, 14.39], [9.562, 9.841, 6.597], [10.081, 6.738, 12.874], [8.583, 8.67, 5.989], [10.008, 8.737, 14.643], [3.833, 2.635, 11.555], [3.155, 3.699, 8.153], [9.185, 4.072, 5.893], [4.691, 6.355, 10.985], [3.224, 0.971, 9.513], [1.77, 0.936, 11.728], [7.299, 7.958, 9.881], [2.905, 9.26, 7.885], [4.079, 9.356, 10.501], [5.913, 3.293, 10.085], [2.987, 9.858, 9.392], [1.441, 1.63, 7.588], [7.373, 2.01, 6.072], [2.531, 6.176, 7.602], [7.741, 3.559, 6.524], [5.068, 5.57, 7.882], [2.299, 7.861, 5.662], [6.284, 1.317, 8.344], [2.632, 1.907, 10.711], [1.571, 2.898, 9.952], [9.951, 0.118, 10.568], [6.321, 3.056, 12.744], [7.505, 9.502, 10.336], [8.574, 0.166, 7.614], [6.566, 8.818, 13.729], [7.752, 3.458, 8.179], [4.256, 8.994, 12.076], [7.015, 2.446, 9.263], [7.259, 4.118, 13.621], [8.388, 0.215, 10.999], [7.122, 0.737, 7.087], [2.515, 6.272, 5.985], [0.587, 4.054, 7.608], [3.359, 9.399, 13.372], [8.425, 0.106, 12.59], [3.569, 5.806, 9.948], [2.121, 0.061, 5.684], [1.067, 1.28, 6.019], [8.533, 6.744, 12.335], [4.037, 5.784, 5.508], [10.129, 0.573, 5.685], [1.576, 9.411, 10.019], [3.575, 5.255, 8.437], [0.416, 9.106, 7.109], [1.794, 7.343, 14.284], [7.108, 8.424, 6.688], [7.78, 5.354, 12.696], [5.492, 5.781, 6.322], [1.964, 9.177, 6.559], [5.914, 7.176, 10.297], [1.892, 9.357, 17.928], [1.657, 3.068, 8.324], [7.347, 8.009, 8.248], [5.264, 3.451, 11.553], [8.424, 7.086, 10.735], [6.373, 9.893, 6.529], [5.755, 9.486, 12.495], [4.052, 7.358, 12.089], [0.826, 10.146, 11.232], [0.985, 2.749, 5.31], [1.237, 5.369, 5.437], [7.901, 1.65, 10.369], [6.233, 7.219, 6.056], [6.572, 4.59, 5.996], [0.334, 4.105, 6.007], [7.774, 7.92, 13.16], [5.086, 1.435, 15.467], [2.26, 8.19, 21.869], [0.497, 3.257, 23.685], [4.008, 7.077, 22.156], [5.754, 5.67, 21.67], [0.734, 1.617, 19.972], [3.938, 1.506, 20.023], [7.513, 0.45, 23.621], [5.794, 0.14, 19.47], [4.004, 3.261, 23.683], [0.503, 0.448, 23.627], [4.002, 1.826, 22.158], [2.06, 6.78, 17.886], [0.508, 7.074, 22.163], [9.121, 5.386, 19.484], [7.5, 3.26, 23.68], [2.22, 4.085, 17.954], [9.354, 6.721, 18.044], [0.442, 9.536, 19.938], [0.343, 3.013, 16.176], [9.251, 4.41, 23.258], [7.552, 1.539, 20.002], [5.632, 5.755, 19.59], [2.247, 0.413, 21.673], [9.162, 0.025, 19.596], [3.814, 6.835, 20.037], [7.649, 2.635, 18.269], [2.25, 4.409, 23.258], [2.225, 0.199, 19.508], [5.752, 2.941, 21.863], [0.38, 8.105, 18.484], [4.001, 5.701, 23.624], [0.498, 1.823, 22.156], [4.015, 8.509, 23.684], [7.513, 8.004, 17.966], [0.546, 6.832, 20.053], [5.754, 4.411, 23.252], [7.508, 8.51, 23.682], [5.759, 8.193, 21.861], [3.656, 8.148, 17.76], [7.133, 4.354, 19.299], [9.252, 5.67, 21.677], [2.219, 5.487, 19.573], [6.407, 9.832, 17.444], [9.262, 9.662, 23.254], [9.262, 8.191, 21.869], [0.456, 4.344, 19.747], [8.528, 3.476, 14.327], [9.246, 9.212, 17.968], [0.513, 8.506, 23.69], [7.246, 9.901, 14.797], [3.964, 2.85, 18.381], [0.471, 2.859, 18.31], [7.504, 1.826, 22.152], [5.761, 9.659, 23.253], [7.49, 6.803, 19.91], [3.573, 9.119, 16.005], [5.756, 0.417, 21.67], [7.5, 5.702, 23.63], [7.508, 7.076, 22.157], [4.005, 0.45, 23.626], [2.25, 2.938, 21.873], [9.257, 0.416, 21.666], [2.245, 5.665, 21.674], [4.078, 9.564, 19.191], [4.08, 4.35, 19.69], [3.21, 3.229, 14.96], [5.475, 7.229, 18.197], [0.502, 5.698, 23.635], [2.26, 9.659, 23.258], [7.412, 9.461, 19.755], [9.251, 2.944, 21.864], [4.988, 3.93, 17.032], [9.049, 10.146, 14.166], [2.384, 1.517, 17.827], [5.064, 5.033, 11.828], [9.216, 3.952, 18.011], [1.862, 5.018, 15.721], [9.309, 2.361, 15.446], [5.751, 6.334, 15.501], [10.036, 0.915, 14.804], [9.388, 1.469, 18.226], [4.93, 3.227, 15.425], [7.149, 6.926, 16.333], [3.547, 7.988, 14.619], [0.712, 9.116, 12.454], [7.721, 1.868, 16.301], [6.066, 4.635, 14.717], [5.741, 1.736, 18.194], [6.487, 0.542, 16.121], [3.952, 6.484, 15.729], [2.424, 0.8, 15.28]]}, "structure_after_r2SCAN": {"cell_angstrom": [10.5, 10.5, 29.0], "elements": "Si O Si O O O O O O Si O O Si O O O Si O O O Si O O O Si O O O O O Si O Si Si Si Si Si Si O O O O O Si Si O O O Si O O Si O Si Si O O Si O Si O O O O Si O O O O O Si O O O O Hf O O O O Hf O O Hf O Hf Hf O O O O O Hf O Hf O Hf O Hf Hf Hf O Hf O Hf O Hf O Hf O O Hf O O Hf O Hf O O O O O O Hf Hf Hf Hf O O O O Hf O O O O O O O O O Hf O O O Al O O O Ac Al Al O O Al O Al O O O O Al O Ac", "tags": "11010110011110111000000011111010111100011100100100101001100110111001000112222112122212121111211211121212221122211211221112111221122222221111221211111111111111111111", "positions_angstrom": [[0.164, 8.062, 13.527], [5.167, 7.896, 14.325], [9.562, 9.841, 6.597], [9.825, 6.793, 12.886], [8.583, 8.67, 5.989], [9.758, 8.841, 14.596], [3.699, 2.674, 11.52], [3.155, 3.699, 8.153], [9.185, 4.072, 5.893], [4.592, 6.399, 10.956], [3.117, 0.996, 9.528], [1.581, 0.982, 11.696], [7.19, 8.022, 9.868], [2.905, 9.26, 7.885], [3.975, 9.342, 10.427], [5.777, 3.325, 10.005], [2.883, 9.888, 9.373], [1.441, 1.63, 7.588], [7.373, 2.01, 6.072], [2.531, 6.176, 7.602], [7.741, 3.559, 6.524], [5.068, 5.57, 7.882], [2.299, 7.861, 5.662], [6.284, 1.317, 8.344], [2.5, 1.926, 10.714], [1.483, 2.941, 9.936], [9.792, 0.164, 10.475], [6.155, 3.077, 12.67], [7.338, 9.584, 10.278], [8.574, 0.166, 7.614], [6.303, 8.873, 13.689], [7.752, 3.458, 8.179], [4.076, 9.021, 12.011], [6.942, 2.492, 9.251], [6.969, 4.22, 13.558], [8.242, 0.272, 10.958], [7.122, 0.737, 7.087], [2.515, 6.272, 5.985], [0.587, 4.054, 7.608], [3.099, 9.444, 13.219], [8.262, 0.144, 12.538], [3.486, 5.83, 9.92], [2.121, 0.061, 5.684], [1.067, 1.28, 6.019], [8.295, 6.81, 12.324], [4.037, 5.784, 5.508], [10.129, 0.573, 5.685], [1.453, 9.471, 9.976], [3.575, 5.255, 8.437], [0.416, 9.106, 7.109], [1.521, 7.453, 14.177], [7.108, 8.424, 6.688], [7.501, 5.439, 12.611], [5.492, 5.781, 6.322], [1.964, 9.177, 6.559], [5.805, 7.228, 10.266], [1.415, 9.466, 17.733], [1.657, 3.068, 8.324], [7.347, 8.009, 8.248], [5.127, 3.479, 11.479], [8.304, 7.181, 10.733], [6.373, 9.893, 6.529], [5.551, 9.559, 12.433], [3.903, 7.38, 12.032], [0.652, 10.195, 11.165], [0.985, 2.749, 5.31], [1.237, 5.369, 5.437], [7.794, 1.741, 10.394], [6.233, 7.219, 6.056], [6.572, 4.59, 5.996], [0.334, 4.105, 6.007], [7.518, 7.976, 13.139], [4.687, 1.527, 15.264], [1.723, 8.302, 21.648], [-0.04, 3.368, 23.464], [3.472, 7.188, 21.935], [5.217, 5.782, 21.45], [0.203, 1.724, 19.763], [3.412, 1.636, 19.818], [6.976, 0.562, 23.4], [5.296, 0.243, 19.263], [3.468, 3.372, 23.462], [-0.034, 0.559, 23.406], [3.465, 1.937, 21.937], [1.552, 6.881, 17.654], [-0.028, 7.185, 21.942], [8.597, 5.502, 19.281], [6.963, 3.371, 23.46], [1.74, 4.192, 17.803], [8.853, 6.853, 17.878], [-0.072, 9.658, 19.719], [-0.076, 3.168, 16.052], [8.714, 4.521, 23.037], [7.032, 1.657, 19.784], [5.121, 5.86, 19.374], [1.71, 0.525, 21.452], [8.657, 0.157, 19.373], [3.285, 6.968, 19.788], [7.115, 2.77, 18.067], [1.713, 4.52, 23.037], [1.718, 0.315, 19.296], [5.215, 3.053, 21.642], [-0.119, 8.238, 18.268], [3.464, 5.812, 23.403], [-0.039, 1.935, 21.935], [3.478, 8.62, 23.464], [7.04, 8.115, 17.797], [0.048, 6.966, 19.838], [5.216, 4.522, 23.031], [6.971, 8.621, 23.461], [5.222, 8.305, 21.64], [3.172, 8.242, 17.614], [6.614, 4.473, 19.117], [8.714, 5.781, 21.456], [1.699, 5.612, 19.359], [5.936, 9.946, 17.262], [8.724, 9.773, 23.033], [8.725, 8.303, 21.648], [-0.069, 4.481, 19.547], [8.255, 3.64, 14.266], [8.747, 9.349, 17.751], [-0.024, 8.618, 23.469], [6.96, 9.988, 14.722], [3.465, 2.976, 18.206], [-0.038, 2.998, 18.131], [6.967, 1.937, 21.931], [5.224, 9.77, 23.032], [6.966, 6.917, 19.71], [3.182, 9.233, 15.875], [5.219, 0.528, 21.45], [6.962, 5.814, 23.409], [6.971, 7.188, 21.936], [3.468, 0.562, 23.405], [1.713, 3.049, 21.652], [8.72, 0.528, 21.445], [1.708, 5.777, 21.454], [3.576, 9.684, 19.022], [3.579, 4.471, 19.512], [2.824, 3.327, 14.809], [5.001, 7.337, 17.983], [-0.034, 5.81, 23.414], [1.723, 9.77, 23.037], [6.915, 9.575, 19.574], [8.714, 3.055, 21.643], [4.569, 4.04, 16.876], [8.754, 10.226, 14.153], [1.902, 1.632, 17.64], [4.942, 5.057, 11.77], [8.687, 4.074, 17.82], [1.47, 5.146, 15.522], [8.916, 2.466, 15.373], [5.366, 6.394, 15.402], [9.691, 1.021, 14.785], [8.874, 1.604, 18.004], [4.534, 3.309, 15.272], [6.774, 6.98, 16.199], [3.238, 8.098, 14.514], [0.443, 9.167, 12.366], [7.26, 2.003, 16.104], [5.715, 4.709, 14.589], [5.227, 1.829, 17.986], [6.063, 0.648, 15.949], [3.586, 6.58, 15.586], [2.004, 0.92, 15.17]]}, "run_times": ["melt and quench of 2 cells with the learned potential PET-MAD, 64 runs (164 atoms): 2,962 to 7,570 s each on 4 vCPUs (AMD EPYC).", "r²SCAN relaxation, 128 runs (164 atoms): 256 to 1,338 s each on 16 vCPUs (AMD EPYC, Intel Xeon).", "HSE06 single point, 4 runs (164 atoms): 573 to 1,251 s each on 16 vCPUs (AMD EPYC, Intel Xeon)."]}